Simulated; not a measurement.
{"formula": "Pd5SbAs", "space_group": "P4/mmm", "property": "surface energy and work function", "of": {"face": "(0 0 1)", "terminations": ["2 Pd, with As at 1.48 Å beneath it as cut", "PdSb, with 2 Pd at 2.04 Å beneath it as cut"]}, "method": {"name": "r²SCAN on a slab", "program": "dft", "known_error": "In our r²SCAN tests, work functions were 0.2 eV too low on average and up to 0.7 (37 faces of 16 crystals), and five elements' mean surface energies within 21% of measurement; compounds' are untested."}, "notes": ["The surface stress is rough: in our test on one face of a metal, it went from 0.8 to 1.9 N/m with the mesh and the thickness.", "The cut breaks 24.5 Pd–Pd (2.87 Å) and 24.5 Pd–Sb (2.87 Å) bonds per nm², for the two new faces together.", "The slab's two sides differ, so its energy and stress are their means, and any pair of numbers is in the order of the terminations.", "The slab is bare and stoichiometric. A learned potential (PET-OMat) chose its cut and starting positions, from which r²SCAN relaxed it, with its middle held. A reconstruction may have been missed, and no other thickness was tried.", "The values leave out spin–orbit coupling."], "caution": "The crystal's structure or ground state is in some doubt; see the notes after the results.", "values": {"mean_surface_energy_J_per_m2": 1.07, "work_function_eV": [4.96, 4.81], "mean_tensile_surface_stress_averaged_over_directions_N_per_m": 2.6, "outer_atoms_move_out_from_slab_middle_A": [{"Pd": -0.24}, {"Pd": -0.23, "Sb": 0.14}]}, "structure": {"cell": {"a": 4.043, "c": 7.035}, "sites": [["Pd", "1a", 0, 0, 0], ["Pd", "4i", 0, 0.5, 0.2893], ["Sb", "1c", 0.5, 0.5, 0], ["As", "1b", 0, 0, 0.5]], "relaxed_in": "r²SCAN", "starting_structure": "a calculated one from the Alexandria database", "slab": {"atoms": 28, "thickness_A": 14.1, "surface_cell": {"a": 5.72, "b": 5.72, "gamma": 90.0}}}, "ground_state": {"method": "r²SCAN", "program": "dft", "energy_above_hull_meV_per_atom": 13, "magnetic_order": "none"}, "notes_on_the_results": {"notes": ["Relaxing forms new Pd–Pd bonds of 2.71 Å in place of severed ones, and doubles the face's cell.", "Another cut of this face gives 0.97 J/m².", "The remaining notes are on the crystal's structure and ground state.", "Learned potentials relaxed some other structures of this formula and put them higher, and DFT didn't calculate them, so one may still be lower."]}, "run_times": {"this_property": ["The learned potential PET-OMat, first guess at the structure, which DFT may not use (7 atoms): 10 s on 4 vCPUs (Intel Xeon).", "The learned potential PET-OMat, screening and relaxations of candidate slabs, 3 runs (at most 112 atoms): from 41 s (1 face) to 4.0 min (13 faces) on 16 vCPUs (AMD EPYC), summing to 5.7 min.", "r²SCAN relaxation in a fixed cell, 5 runs (cell with vacuum): from 32 s (28 atoms, 49 k-points, 5 steps) to 92 s (28 atoms, 49 k-points, 7 steps) on 16 vCPUs (Intel Xeon), summing to 5.3 min.", "r²SCAN single point, 7 runs: from 21 s (14 atoms, 952 k-points) to 2.9 min (56 atoms, 56 k-points, cell with vacuum) on 16 vCPUs (Intel Xeon), summing to 8.1 min.", "r²SCAN single point, 2 runs (7 atoms): 59 s (1,904 k-points) and 1.7 min (1,800 k-points) on 4 vCPUs (Intel Xeon).", "Together these used 5.3 vCPU-hours.", "These runs were for 5 cuts of its faces together."]}}